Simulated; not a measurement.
{"formula": "C8H6CdClN3O3S", "space_group": "P2_1", "property": "Seebeck coefficient against doping and temperature", "of": {"carriers": "holes"}, "method": {"name": "Boltzmann equation at a constant relaxation time, on HSE06's bands with spin–orbit coupling, as our own script fitted them to its levels and r²SCAN's", "program": "The DFT code and BoltzTraP2 26.3.1", "known_error": "In our only tests with gaps over 1 eV in r²SCAN, on three oxides and TiCoSb, whose gaps reach 2.2 eV, it fell short of all 14 measured coefficients, typically by a third."}, "notes": ["BoltzTraP2 interpolated the bands from 42 k-points that symmetry leaves distinct, and misses further points near the edges by about 2 meV.", "Each mass is that of one parabolic band with as many holes and the same conductivity or Seebeck coefficient.", "The values without an axis are for grains of all orientations side by side. In so low a symmetry the axes are the conductivity's principal ones, which are found anew at each doping and temperature.", "While one sign of carrier conducts, the coefficient depends on how the relaxation time changes with energy, and not on its length. The second set of values has scattering in proportion to the density of states, which in doped crystals missed measurements by more, nearly always falling short, and sometimes had the wrong sign.", "The highest power factor is sought among the dopings of 10¹⁷ to 10²¹ per cm³ that give the coefficient the carriers' own sign, and leave the Fermi level within 0.5 eV of the gap.", "Doping only moves the Fermi level in the static crystal's bands, which is crude at 10²¹ per cm³. Phonon drag and polarons are left out, and whether the crystal can be so doped or so heated isn't calculated.", "The remaining notes are on the crystal's structure and ground state.", "The gap in r²SCAN+rVV10 is typically 20 to 30% too narrow, by our tests."], "caution": "Some of these results are doubtful; see the notes after them.", "structure": {"cell": {"a": 6.55, "b": 7.757, "c": 10.353, "beta": 99.32}, "sites": [["Cd", "2a", 0.0141, 0.0004, 0.4935], ["C", "2a", 0.0299, 0.7918, 0.9763], ["C", "2a", 0.0219, 0.247, 0.903], ["C", "2a", 0.12, 0.2872, 0.1352], ["C", "2a", 0.2216, 0.1964, 0.8919], ["C", "2a", 0.3192, 0.2371, 0.1228], ["C", "2a", 0.3714, 0.1898, 0.0029], ["C", "2a", 0.3964, 0.6041, 0.7204], ["C", "2a", 0.4344, 0.8801, 0.7006], ["O", "2a", 0.1212, 0.6124, 0.3226], ["O", "2a", 0.1305, 0.926, 0.3008], ["O", "2a", 0.3654, 0.7471, 0.1996], ["N", "2a", 0.2447, 0.6598, 0.6324], ["N", "2a", 0.2676, 0.834, 0.6203], ["N", "2a", 0.4815, 0.2391, 0.2333], ["H", "2a", 0.0849, 0.3222, 0.2303], ["H", "2a", 0.1864, 0.8317, 0.97], ["H", "2a", 0.2605, 0.1658, 0.7968], ["H", "2a", 0.4281, 0.4719, 0.7501], ["H", "2a", 0.4983, 1.0087, 0.7141], ["H", "2a", 0.4717, 0.6528, 0.0049], ["S", "2a", 0.1647, 0.7585, 0.2416], ["Cl", "2a", 0.2594, 0.2591, 0.5162]], "relaxed_in": "r²SCAN+rVV10", "starting_structure": "a measured one from the Crystallography Open Database"}, "values": {"net_doping_per_cm3": [1e+18, 1e+19, 1e+20, 1e+21], "seebeck_coefficient_microvolt_per_K": {"300 K": [672, 474, 277, 90], "600 K": [742, 544, 345, 151], "900 K": [784, 586, 388, 192]}, "seebeck_coefficient_with_scattering_by_density_of_states_microvolt_per_K": {"300 K": [620, 422, 227, 51], "600 K": [708, 509, 312, 122], "900 K": [758, 560, 362, 169]}, "seebeck_coefficient_by_axis_microvolt_per_K": {"best conducting": {"300 K": [674, 476, 279, 87], "600 K": [734, 536, 337, 139], "900 K": [774, 575, 377, 180]}, "second": {"300 K": [667, 468, 271, 94], "600 K": [751, 553, 355, 166], "900 K": [793, 594, 396, 200]}, "third": {"300 K": [673, 475, 280, 119], "600 K": [783, 585, 388, 204], "900 K": [840, 642, 444, 252]}}, "conductivity_over_relaxation_time_1e18_per_ohm_m_s": {"300 K": [0.0045, 0.045, 0.43, 3.0], "600 K": [0.0024, 0.024, 0.23, 1.9], "900 K": [0.0016, 0.016, 0.15, 1.3]}, "conductivity_over_relaxation_time_by_axis_1e18_per_ohm_m_s": {"best conducting": {"300 K": [0.0094, 0.093, 0.9, 6.4], "600 K": [0.0048, 0.048, 0.46, 3.7], "900 K": [0.003, 0.03, 0.3, 2.5]}, "second": {"300 K": [0.0035, 0.034, 0.33, 2.1], "600 K": [0.0018, 0.018, 0.18, 1.5], "900 K": [0.0013, 0.013, 0.13, 1.1]}, "third": {"300 K": [0.00077, 0.0077, 0.073, 0.5], "600 K": [0.00048, 0.0048, 0.047, 0.42], "900 K": [0.0004, 0.004, 0.04, 0.38]}}, "fermi_level_below_the_valence_band_top_eV": {"300 K": [-0.15, -0.09, -0.03, 0.05], "600 K": [-0.36, -0.24, -0.12, 0.01], "900 K": [-0.59, -0.41, -0.23, -0.04]}, "conductivity_mass_in_electron_masses": {"300 K": [6.2, 6.2, 6.5, 9.4], "600 K": [12, 12, 12, 15], "900 K": [18, 18, 18, 21]}, "seebeck_mass_in_electron_masses": {"300 K": [4.0, 4.0, 3.9, 3.2], "600 K": [3.4, 3.4, 3.4, 3.1], "900 K": [3.2, 3.2, 3.2, 3.0]}, "highest_power_factor_over_relaxation_time_1e10_W_per_m_K2_s": {"300 K": 4.1, "600 K": 4.6, "900 K": 5.0}, "doping_at_that_power_factor_per_cm3": {"300 K": 3e+20, "600 K": 6e+20, "900 K": 1e+21}, "seebeck_coefficient_at_that_power_factor_microvolt_per_K": {"300 K": 190, "600 K": 195, "900 K": 195}, "gap_of_these_bands_eV": 5.27}, "ground_state": {"method": "r²SCAN+rVV10", "program": "dft", "energy_above_hull_meV_per_atom": 251, "magnetic_order": "none"}, "notes_on_the_results": {"notes": ["The holes are so heavy that they may hop rather than move in bands, which the calculation assumes.", "The bands are r²SCAN's, corrected by a fit to HSE06's own levels at 48 k-points. Near the edges the fit misses a point that is left out of it by about 12 meV, on average.", "The bands have a gap of 5.27 eV, against a gap of 4.33 eV in r²SCAN with spin–orbit coupling.", "Within 0.3 eV of their top, the valence bands have maxima at Γ (one valley), at the zone-boundary point k = (0, 0, 0.5) (one valley, 0.11 eV lower), at the zone-boundary point k = (0, 0.5, 0.5) (one valley, 0.12 eV lower), at the zone-boundary point k = (0, 0, 0.5) (one valley, 0.20 eV lower) and further off at other points. Here k is in the reciprocal axes of the conventional cell. Near the valence band's top the fit misses one of HSE06's own levels by 36 meV, so a valley there may be only the fit's, and the holes' masses and coefficients may be well off. Valleys with a barrier of under 15 meV between them count as one."]}, "run_times": {"this_property": ["r²SCAN single point, 2 runs (46 atoms): 13 s (24 k-points) and 26 s (90 k-points) on 16 vCPUs (AMD EPYC).", "r²SCAN single point with band energies, 2 runs (46 atoms, 24 k-points): 31 s (bands at 55 k-points) and 36 s (bands at 31 k-points) on 16 vCPUs (AMD EPYC).", "r²SCAN+SOC single point with band energies, 4 runs (46 atoms, 24 k-points): from 64 s (bands at 6 k-points) to 2.7 min (bands at 32 k-points) on 16 vCPUs (Intel Xeon), summing to 6.7 min.", "Gaussian-process model of a hybrid's correction to the bands, 4 runs: 3 to 5 s each on 4 vCPUs (Intel Xeon), summing to 15 s.", "HSE06+SOC single point with band energies, 7 runs (46 atoms, 12 k-points, bands at 6 k-points, light settings): 4.3 to 7.3 min each on 32 vCPUs (Intel Xeon), summing to 41 min.", "BoltzTraP2, band interpolation and Boltzmann transport (46 atoms, 40 bands, 42 irreducible k-points): 10 s on 4 vCPUs (Intel Xeon).", "BoltzTraP2, band interpolation and search for valleys (46 atoms, 40 bands, 42 irreducible k-points): 3 s on 4 vCPUs (Intel Xeon).", "Together these used 24 vCPU-hours."]}}